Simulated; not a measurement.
{"material": "a (110) superlattice of rutile TiO₂ and SnO₂, with 3 and 1 planes of cations in turn, stress-free", "wanted": "its energy against competing phases", "series": ["a (110) superlattice of rutile TiO₂ and SnO₂, stress-free: the number of planes of each changes", "a (110) superlattice of rutile TiO₂ and another oxide, with 3 and 1 planes of cations in turn, stress-free: that oxide changes", "a (hkl) superlattice of rutile TiO₂ and SnO₂, with 3 and 1 planes of cations in turn, stress-free: the layers' plane changes"], "method": "Plane-wave PAW DFT in VASP 6.6.1 (a patched build, r10), at 0 K and without spin, in a neutral periodic cell, Ti₁₂Sn₄O₃₂. It has a cutoff of 600 eV, mostly the GW potentials, a correction for Pulay stress, and 6 k-points, moved a quarter of a step off Γ. The learned potential PET-MAD searched for distortions from 34 shaken starts, and PBEsol relaxed its lowest 3 minima and went on from the lowest. Each functional relaxed the atoms and the lattice itself, and went on downhill wherever a vibration at Γ was unstable, alone or with a strain, whose stiffness was taken from the learned potential. So only distortions with this cell's period were tried. Each other phase has its own search and relaxations, in a cell and on a k-mesh of its own. HSE06's energies are for the r²SCAN+rVV10 structures, as PBEsol's on a fine k-mesh plus the hybrid's change from it on a coarse one.", "definitions": "A formula unit is that of the undoped host, TiO₂, with its share of any added or missing atoms. Energies have no zero-point or thermal part, and no surfaces. A cell's framework is the bonds of the cations on Ti's sites, up to 1.3 times each one's mean length. The cell counts as its phase while it keeps most of the ideal framework's bonds, gains few others, and keeps roughly its shape, so it may be tilted, distorted, or rebuilt around a dopant. Coordinations are Hoppe's effective ones. Other compounds of these elements, which weren't tried, may lie lower.", "known_errors": ["Against measurements, where the first method is judged by marks that were set beforehand.", "The enthalpy from undoped rutile to anatase, brookite and α-PbO₂-type TiO₂, in r²SCAN+rVV10, PBEsol, the LDA and HSE06: 3 changes are off by 169%, 287%, 240% and 305% of their mean size (mark 50%); the sign is right in 0, 0, 0 and 0 of 3 (mark 100%). That misses.", "No superlattice has a check against measurements.", "No energy of splitting has a check against measurements.", "In four cases, finer k-meshes moved these energies by up to 1.5 meV per formula unit (6% of that difference), and HSE06's by up to 4 meV (1% of that one).", "The learned potential slightly favours polar forms. Of the first 135 cells that were searched again from another seed, two ended lower, by 1 and 4 meV per formula unit. "], "a_formula_unit_could_split_into": {"rutile TiO₂": 0.75, "rutile SnO₂": 0.25}, "its energy over the compounds into which it could split, in meV per formula unit": {"r²SCAN+rVV10": 78.5, "PBEsol": 82.0, "LDA": 91.6, "HSE06": 76.2, "methods_agree_on_the_sign": "yes"}, "each_phase_in_r²SCAN+rVV10": {"rutile": {"space_group": "P1", "a_b_c_A": [4.639, 4.644, 3.017], "volume_per_formula_unit_A3": 32.5, "mean_bond_A_and_coordination": {"Ti": [1.958, 5.7], "Sn": [2.019, 6.0]}, "framework's_bonds": {"ideal": 96, "lost": 0, "new": 0}, "largest_shift_from_an_ideal_site_A": 0.17, "HSE06_gap_eV": 3.63}, "rutile TiO₂": {"space_group": "P4_2/mnm", "a_b_c_A": [4.584, 4.584, 2.951], "volume_per_formula_unit_A3": 31.0, "mean_bond_A_and_coordination": {"Ti": [1.954, 6.0]}, "framework's_bonds": {"ideal": 48, "lost": 0, "new": 0}, "largest_shift_from_an_ideal_site_A": 0.0, "HSE06_gap_eV": 3.4}, "rutile SnO₂": {"space_group": "P4_2/mnm", "a_b_c_A": [4.747, 4.747, 3.201], "volume_per_formula_unit_A3": 36.07, "mean_bond_A_and_coordination": {"Sn": [2.061, 6.0]}, "framework's_bonds": {"ideal": 48, "lost": 0, "new": 0}, "largest_shift_from_an_ideal_site_A": 0.01, "HSE06_gap_eV": 2.91}}, "run_times": ["a search with the learned potential PET-MAD, 3 runs (24 to 48 atoms): 56 to 338 s each on 16 vCPUs (AMD EPYC).", "PBEsol relaxation in VASP, 9 runs (48 atoms): 560 to 1,317 s each on 32 vCPUs (AMD EPYC, Intel Xeon).", "PBEsol forces on displaced atoms in VASP, 10 runs (48 atoms): 1,572 to 3,906 s each on 32 vCPUs (AMD EPYC, Intel Xeon).", "r²SCAN+rVV10 relaxation in VASP, 2 runs (48 atoms): 1,737 to 2,507 s each on 32 vCPUs (AMD EPYC, Intel Xeon).", "PBEsol permittivity and Born charges by perturbation theory in VASP, 2 runs (48 atoms): 2,647 to 4,098 s each on 32 vCPUs (AMD EPYC).", "r²SCAN+rVV10 forces on displaced atoms in VASP, 8 runs (48 atoms): 1,127 to 2,596 s each on 32 vCPUs (AMD EPYC, Intel Xeon).", "r²SCAN+rVV10 relaxation under constant forces in VASP, 3 runs (48 atoms): 1,027 to 1,827 s each on 32 vCPUs (AMD EPYC, Intel Xeon).", "r²SCAN+rVV10 levels on a fine mesh in VASP (48 atoms): 820 s on 32 vCPUs (AMD EPYC).", "PBEsol relaxation under constant forces in VASP, 2 runs (48 atoms): 559 to 730 s each on 32 vCPUs (AMD EPYC).", "PBEsol levels on a fine mesh in VASP, 2 runs (48 atoms): 614 to 642 s each on 32 vCPUs (AMD EPYC).", "LDA relaxation in VASP (48 atoms): 859 s on 32 vCPUs (AMD EPYC).", "LDA forces on displaced atoms in VASP, 3 runs (48 atoms): 1,193 to 2,915 s each on 32 vCPUs (AMD EPYC, Intel Xeon).", "LDA permittivity and Born charges by perturbation theory in VASP (48 atoms): 4,948 s on 32 vCPUs (Intel Xeon).", "LDA relaxation under constant forces in VASP, 2 runs (48 atoms): 813 to 814 s each on 32 vCPUs (AMD EPYC).", "LDA levels on a fine mesh in VASP (48 atoms): 384 s on 32 vCPUs (Intel Xeon).", "HSE06 single point in VASP, 3 runs (24 to 48 atoms): 648 to 1,715 s each on 32 vCPUs (AMD EPYC, Intel Xeon).", "dielectric-dependent hybrid single point in VASP (48 atoms): 1,299 s on 32 vCPUs (AMD EPYC).", "PBEsol relaxation in VASP, 6 runs (24 atoms): 154 to 585 s each on 16 vCPUs (AMD EPYC, Intel Xeon).", "PBEsol forces on displaced atoms in VASP, 9 runs (24 atoms): 512 to 931 s each on 16 vCPUs (AMD EPYC, Intel Xeon).", "r²SCAN+rVV10 relaxation in VASP, 3 runs (24 atoms): 811 to 1,492 s each on 16 vCPUs (AMD EPYC).", "PBEsol permittivity and Born charges by perturbation theory in VASP, 2 runs (24 atoms): 1,226 to 1,533 s each on 16 vCPUs (AMD EPYC).", "r²SCAN+rVV10 forces on displaced atoms in VASP, 4 runs (24 atoms): 730 to 854 s each on 16 vCPUs (Intel Xeon).", "LDA relaxation in VASP, 2 runs (24 atoms): 320 to 877 s each on 16 vCPUs (AMD EPYC).", "LDA forces on displaced atoms in VASP, 2 runs (24 atoms): 286 to 532 s each on 16 vCPUs (AMD EPYC, Intel Xeon).", "PBEsol levels on a fine mesh in VASP, 2 runs (24 atoms): 229 to 295 s each on 16 vCPUs (AMD EPYC, Intel Xeon)."]}